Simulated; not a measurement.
{"formula": "Lu2TiO5", "space_group": "Cmcm", "property": "band gap", "method": {"name": "HSE06, without phonons or spin–orbit coupling, but for the values that name the coupling", "program": "dft"}, "notes": ["HSE06's band edges were sought on its k-mesh, at points where the ground state's bands lie at or near their edges, and where its own levels pointed to a narrower gap. So a place that symmetry doesn't fix is usually taken from those bands, and is only rough.", "The change that spin–orbit coupling makes to the gap is from HSE06 made self-consistent with it.", "Coordinates of k are in the reciprocal axes of the conventional cell."], "caution": "The crystal's structure or ground state is in some doubt; see the notes after the results.", "values": {"band_gap_eV": 4.8, "gap_type": "indirect", "valence_top_at": "near k = (0.31, 0, 0)", "conduction_bottom_at": "near k = (0.33, 1, 0)", "least_direct_gap_eV": 4.87, "least_direct_gap_at": "near k = (0.37, 0, 0)", "band_gap_with_spin_orbit_eV": 4.78, "least_direct_gap_with_spin_orbit_eV": 4.85}, "structure": {"cell": {"a": 4.001, "b": 10.754, "c": 10.31}, "sites": [["Lu", "8f", 0, 0.1428, 0.0691], ["Ti", "4c", 0, 0.8278, 0.25], ["O", "4c", 0, 0.2734, 0.25], ["O", "8f", 0, 0.0501, 0.6226], ["O", "8f", 0, 0.292, 0.5904]], "relaxed_in": "r²SCAN", "starting_structure": "a calculated one from the Materials Project"}, "ground_state": {"method": "r²SCAN", "program": "dft", "energy_above_hull_meV_per_atom": 64, "band_gap_eV": 3.34, "magnetic_order": "none"}, "notes_on_the_results": {"notes": ["The remaining notes are on the crystal's structure and ground state.", "The crystal lies 64 meV per atom above another structure of this formula, one from the Materials Project in space group Pnma."], "on_the_method": {"known_error": "In our tests on 35 oxides of early transition metals to which it gave over 4 eV, HSE06's gap was always wider than the measured one, mostly an edge of absorption, by 1.0 eV on average."}}, "run_times": {"this_property": ["HSE06 single point with band energies (16 atoms, 24 k-points, bands at 7 k-points): 16 s on 16 vCPUs (AMD EPYC).", "r²SCAN+SOC single point with band energies (16 atoms, 24 k-points, with a search for the band edges over many further k-points): 28 s on 4 vCPUs (AMD EPYC 9R45).", "HSE06+SOC single point with band energies (16 atoms, 24 k-points, bands at 2 k-points): 95 s on 32 vCPUs (AMD EPYC).", "Together these used 57 vCPU-minutes."]}}